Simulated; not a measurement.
{"formula": "AgBiOSe", "space_group": "Pca2_1", "property": "Bader charges", "method": {"name": "r²SCAN, with Bader's analysis of the density", "program": "our DFT code", "known_error": "In our tests on over 100 crystals, our DFT code's and VASP's mean charges of an element differed by 0.01 e in the median, and by about 0.3 e at most, in perchlorates, where our DFT code's match a calculation with all the electrons."}, "notes": ["A Bader charge is not an oxidation state: in a salt it's usually smaller, and in an alloy it also counts how the atoms share the space.", "Our own script averages the atoms' charges, and gives any maximum of the density on a bond between two like atoms of a non-metal or metalloid to those atoms.", "The values leave out spin–orbit coupling.", "The remaining notes are on the crystal's structure and ground state.", "r²SCAN puts Cu's and Ag's filled d levels too high, so such a compound's gap is typically 0.6 to 1.1 eV too narrow, and can close.", "With spin–orbit coupling a gap in r²SCAN is usually too narrow, so it needn't be nearer the real one than the gap without."], "values": {"mean_charges_e": {"Ag": 0.27, "Bi": 1.77, "O": -1.24, "Se": -0.8}, "mean_basin_volumes_Å3": {"Ag": 18.6, "Bi": 19.3, "O": 12.5, "Se": 26.4}}, "structure": {"cell": {"a": 5.642, "b": 9.696, "c": 5.618}, "sites": [["Ag", "4a", 0.1831, 0.0144, 0], ["Bi", "4a", 0.0019, 0.3726, 0.2218], ["O", "4a", 0.2487, 0.5001, 0.9624], ["Se", "4a", 0.0004, 0.7953, 0.205]], "relaxed_in": "r²SCAN", "starting_structure": "a calculated one from the Open Quantum Materials Database"}, "ground_state": {"method": "r²SCAN", "program": "our DFT code", "energy_above_hull_meV_per_atom": 0, "magnetic_order": "none"}, "notes_on_the_results": {"notes": ["The remaining notes are on the crystal's structure and ground state.", "The crystal's relaxation began in space group P2_1 with 16 atoms in the primitive cell, and ended within 0.03 Å of the higher symmetry of space group Pca2_1."]}, "run_times": {"this_property": ["Our DFT code, r²SCAN single point with Bader charges (16 atoms, 120 k-points): 35 s on 16 vCPUs (Intel Xeon)."]}}